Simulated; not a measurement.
{"formula": "Ba3GaAs3", "space_group": "Pnma", "property": "spin–orbit splittings at the band edges", "method": {"name": "r²SCAN with spin–orbit coupling", "program": "dft", "known_error": "In our tests on 11 semiconductors with no atom heavier than tellurium, r²SCAN's split-off energies were typically 5% under the measured ones (in Carrier and Wei, arXiv:cond-mat/0403409), while its gaps are usually too narrow, and its spin splittings have had only one test against measurement (Sakano et al., arXiv:1205.3005)."}, "notes": ["The bands, and so the gap, were made self-consistent with spin–orbit coupling, with no atom moved.", "The crystal has an inversion, which with time reversal keeps every level twofold, so no band's spins are split.", "Coordinates of k are in the reciprocal axes of the conventional cell."], "caution": "The crystal's structure or ground state is in some doubt; see the notes after the results.", "structure": {"cell": {"a": 13.37, "b": 19.954, "c": 6.804}, "sites": [["Ba", "4c", 0.0207, 0.25, 0.1626], ["Ba", "4c", 0.2314, 0.25, 0.6863], ["Ba", "8d", 0.0106, 0.0754, 0.7747], ["Ba", "8d", 0.2342, 0.0749, 0.3126], ["Ga", "8d", 0.1275, 0.6649, 0.5174], ["As", "4c", 0.2714, 0.25, 0.2074], ["As", "4c", 0.4769, 0.25, 0.8259], ["As", "8d", 0.0171, 0.5912, 0.7257], ["As", "8d", 0.2401, 0.5922, 0.3091]], "relaxed_in": "r²SCAN+rVV10", "starting_structure": "a measured one from the Crystallography Open Database"}, "values": {"r²SCAN_gap_without_the_coupling_eV": 1.01, "r²SCAN_gap_with_the_coupling_eV": 0.97, "valence_top_at": "near k = (0, 0.33, 0)", "conduction_bottom_at": "Γ", "valence_spin_splitting_meV": 0, "valence_spin_splitting_coefficient_α_eV_Å": 0, "conduction_spin_splitting_meV": 0, "conduction_spin_splitting_coefficient_α_eV_Å": 0}, "ground_state": {"method": "r²SCAN+rVV10", "program": "dft", "energy_above_hull_meV_per_atom": 0, "magnetic_order": "none"}, "notes_on_the_results": {"notes": ["Without the coupling, neither edge is a threefold level that lies clear of the other bands, so no split-off energy is given.", "The remaining notes are on the crystal's structure and ground state.", "At its size, the gap in r²SCAN+rVV10 is typically 20 to 40% too narrow, by our tests, and can be under half the real one."]}, "run_times": {"this_property": ["r²SCAN single point, 2 runs (56 atoms): 16 s (6 k-points) and 42 s (30 k-points) on 16 vCPUs (AMD EPYC).", "r²SCAN single point with band energies, 2 runs (56 atoms, 6 k-points): 32 s (bands at 10 k-points) and 63 s (bands at 30 k-points) on 16 vCPUs (AMD EPYC).", "r²SCAN+SOC single point with band energies (56 atoms, 6 k-points, with a search for the band edges over many further k-points): 2.6 min on 16 vCPUs (AMD EPYC).", "Together these used 82 vCPU-minutes."]}}